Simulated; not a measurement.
{"formula": "Rb2LaScSe4", "space_group": "P2/m", "property": "relaxed structure and formation energy", "method": {"name": "r²SCAN+rVV10", "program": "dft"}, "notes": ["A learned potential took the relaxation's first steps, and DFT finished it. No distortion of lower symmetry was looked for, except any that an order of spins or orbitals brings, so the crystal may be unstable against one.", "The hull is built from a list of measured and predicted phases of these elements, in the same method. Most of those were relaxed by a learned potential and then loosely by DFT, which in a few left the potential's cell as it was.", "In our tests the cohesive energies of 22 transition metals missed by 0.4 eV per atom on average, and a compound carries its elements' errors in proportion.", "A label such as Rb1 counts that element's sites, in the structure's order.", "The formation energy is relative to bcc Rb, double hcp La, hcp Sc (ferromagnetic in r²SCAN+rVV10, unlike the real metal; the moments lower that metal by about 40 meV per Sc atom) and trigonal Se.", "Our list of phases has no other structure of this formula, so none was compared.", "The gap in r²SCAN+rVV10 is typically 20 to 30% too narrow, by our tests."], "structure": {"cell": {"a": 7.326, "b": 4.225, "c": 8.243, "beta": 107.1}, "sites": [["Rb", "1a", 0, 0, 0], ["Rb", "1e", 0.5, 0.5, 0], ["La", "1f", 0, 0.5, 0.5], ["Sc", "1g", 0.5, 0, 0.5], ["Se", "2m", 0.2564, 0, 0.6999], ["Se", "2n", 0.2893, 0.5, 0.3088]], "relaxed_in": "r²SCAN+rVV10", "before_relaxation": {"source": "a calculated one from the Alexandria database", "space_group": "P2/m", "cell": {"a": 7.386, "b": 4.267, "c": 8.341, "beta": 107.09}, "sites": [["Rb", "1a", 0, 0, 0], ["Rb", "1e", 0.5, 0.5, 0], ["La", "1f", 0, 0.5, 0.5], ["Sc", "1g", 0.5, 0, 0.5], ["Se", "2m", 0.2549, 0, 0.6973], ["Se", "2n", 0.2896, 0.5, 0.3108]]}}, "values": {"formation_energy_eV_per_atom": -1.941, "energy_above_hull_meV_per_atom": 37, "cohesive_energy_eV_per_atom": 4.55, "band_gap_eV": 1.99, "gap_is_direct": true, "least_direct_gap_eV": 1.99, "density_g_per_cm3": 4.57, "volume_Å3_per_atom": 30.48, "magnetic_order": "none", "dimensions_of_bonding": 3, "is_polar": false, "nearest_neighbours_Å": {"Sc–Se": 2.76, "La–Se": 2.98, "Rb–Se": 3.34}, "neighbours": {"Rb1": "6 Se (4 at 3.50 and 2 at 3.52 Å) [RbSe₆ octahedron, angles 74 to 106°]", "Rb2": "6 Se at 3.34 Å", "La": "6 Se (4 at 2.98 and 2 at 2.99 Å) [LaSe₆ octahedron, angles 82 to 98°]", "Sc": "6 Se (2 at 2.76 and 4 at 2.81 Å) [ScSe₆ octahedron, angles 83 to 97°]", "Se1": "1 Sc at 2.76 Å, 2 La at 2.98 Å and 3 Rb (2 at 3.34 and 1 at 3.52 Å)", "Se2": "2 Sc at 2.81 Å, 1 La at 2.99 Å and 3 Rb (1 at 3.34 and 2 at 3.50 Å)"}, "lowest_mixture_of_other_formulas": [{"formula": "RbLaSe2", "space_group": "R-3m", "share_of_atoms": 0.5, "formation_energy_eV_per_atom": -2.088, "structure_is_from": "the Materials Project"}, {"formula": "RbScSe2", "space_group": "R-3m", "share_of_atoms": 0.5, "formation_energy_eV_per_atom": -1.867, "structure_is_by_analogy": true}], "energy_above_that_mixture_meV_per_atom": 37}, "notes_on_the_results": {"notes": ["Through its 6 Se, La shares edges with 2 La and 4 Sc. Through its 6 Se, Sc shares edges with 4 La and 2 Sc. That count leaves out Rb.", "No moments survive from a start with parallel spins.", "The band gap is direct, at Γ. The conduction bands are as low at the zone-boundary point k = (0.5, 0.5, −0.5), to within 0.01 eV. Here k is in the reciprocal axes of the conventional cell."], "on_the_method": {"known_error": "On compounds with a large volume per atom in our tests, it missed measured formation enthalpies by 0.06 eV per atom and volumes by 1.7% on average. Its competing phases and elements may have used any of our builds. Put on one zero, their energies agreed within 0.13 meV per atom in nine of ten, but about one magnetic run in fifty ended in another state."}}, "run_times": {"relaxation_and_ground_state": ["The learned potential PET-MAD, first guess at the structure, which DFT may not use (8 atoms): 14 s on 4 vCPUs (AMD EPYC).", "r²SCAN+rVV10 single point, 2 runs (8 atoms): 23 s (36 k-points, spin-polarised) and 36 s (168 k-points) on 4 vCPUs (Intel Xeon).", "r²SCAN+rVV10 relaxation (8 atoms, 36 k-points, 5 steps): 30 s on 4 vCPUs (Intel Xeon).", "r²SCAN+rVV10 single point with band energies (8 atoms, 36 k-points, bands at 100 k-points): 19 s on 16 vCPUs (Intel Xeon).", "r²SCAN+rVV10 single point with band energies (8 atoms, 36 k-points, bands at 26 k-points): 19 s on 4 vCPUs (Intel Xeon).", "Together these used 13 vCPU-minutes."]}}